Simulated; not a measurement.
{"formula": "KTb(SeO4)2", "space_group": "P-3", "property": "electric field gradients and quadrupole couplings", "method": {"name": "r²SCAN", "program": "our DFT code", "known_error": "In our tests on 74 crystals, 83 quadrupole couplings of various elements lay typically 10% from the measured ones, and within 25% four times in five, though small ones can be far off."}, "notes": ["The gradients are for atoms at rest. Vzz is the tensor's principal value of largest size. A coupling is the size of eQVzz/h, for the isotope's tabulated quadrupole moment Q (Stone, IAEA, INDC(NDS)-0833, 2021). A site's number counts its element's sites in the structure's order.", "Any hyperfine field from the 4f moments of Tb is left out.", "The remaining notes are on the crystal's structure and ground state.", "Tb is calculated as trivalent, with its 4f electrons held in the core, so their moment and levels are left out. Its PAW file is pslibrary's, regenerated with an added f projector that was set by agreement with VASP.", "Tb's filled 4f level can really lie above the anions' bands, and narrow the gap greatly.", "The gap in r²SCAN is usually too narrow, unless a real 4f level lies inside it."], "structure": {"cell": {"a": 5.484, "c": 7.834}, "sites": [["K", "1a", 0, 0, 0], ["Tb", "1b", 0, 0, 0.5], ["Se", "2d", "1/3", "2/3", 0.2434], ["O", "2d", "1/3", "2/3", 0.0378], ["O", "6g", 0.0973, 0.3555, 0.3189]], "relaxed_in": "r²SCAN", "starting_structure": "a calculated one from the Alexandria database"}, "values": {"sites": {"K": {"Vzz_1e21_V_per_m2": 0.097, "asymmetry": 0.0, "Vzz_axis": "along c", "isotope": "39K", "quadrupole_coupling_size_MHz": 0.141, "highest_NQR_line_MHz": 0.07}, "Tb": {"Vzz_1e21_V_per_m2": null}, "Se": {"Vzz_1e21_V_per_m2": -7.22, "asymmetry": 0.0}, "O1": {"Vzz_1e21_V_per_m2": 18.4, "asymmetry": 0.0, "isotope": "17O", "quadrupole_coupling_size_MHz": 11.4, "highest_NQR_line_MHz": 3.42}, "O2": {"Vzz_1e21_V_per_m2": 16.6, "asymmetry": 0.02, "isotope": "17O", "quadrupole_coupling_size_MHz": 10.2, "highest_NQR_line_MHz": 3.07}}}, "ground_state": {"method": "r²SCAN", "program": "our DFT code", "energy_above_hull_meV_per_atom": 0, "magnetic_order_without_4f_moments": "none"}, "notes_on_the_results": {"notes": ["In 10²¹ V/m², Vzz comes out as −8.25 (asymmetry 0.00) at Tb. That isn't given as a value, since the 4f electrons are frozen as a round shell, which leaves out their own gradient."]}, "run_times": {"this_property": ["Our DFT code, r²SCAN single point with electric field gradients (12 atoms, 192 k-points): 11 s on 4 vCPUs (Intel Xeon)."]}}